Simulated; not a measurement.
{"formula": "MgSbF6", "space_group": "R-3", "property": "electric field gradients and quadrupole couplings", "method": {"name": "r²SCAN", "program": "dft", "known_error": "In our tests on 74 crystals, none a known magnet or with a U, 83 quadrupole couplings lay typically 10% from the measured ones, but small ones can be far off, and in four salts with nearly degenerate d orbitals Fe's Mössbauer splittings were mostly 1.6 to 3 times too large."}, "notes": ["The gradients are for atoms at rest. Vzz is the tensor's principal value of largest size. A coupling is the size of eQVzz/h, for the isotope's tabulated quadrupole moment Q (Stone, IAEA, INDC(NDS)-0833, 2021).", "Spin–orbit coupling is left out, which can move the gradients at and beside Sb. In our tests it moved some heavy elements' by next to nothing, and Bi's in Bi₂Se₃ by over half.", "The gradients are those of the magnetic state, whose order, uneven filling of the orbitals or slight distortion can give a site a gradient or an asymmetry that the structure's symmetry forbids. Where it makes a site's atoms differ, the largest is given. An NQR line leaves out the hyperfine field of that order, which would split it.", "The remaining notes are on the crystal's structure and ground state.", "r²SCAN can choose the wrong magnetic order, or give one to a crystal that really has none."], "caution": "The crystal's structure or ground state is in some doubt; see the notes after the results.", "values": {"sites": {"Mg": {"Vzz_1e21_V_per_m2": -0.144, "asymmetry": 0.03, "isotope": "25Mg", "quadrupole_coupling_size_MHz": 0.691, "highest_NQR_line_MHz": 0.207}, "Sb": {"Vzz_1e21_V_per_m2": -1.03, "asymmetry": 0.02, "Vzz_axis": "along c", "isotope": "121Sb", "quadrupole_coupling_size_MHz": 13.6, "highest_NQR_line_MHz": 4.07}, "F": {"Vzz_1e21_V_per_m2": 12.7, "asymmetry": 0.14}}}, "structure": {"cell": {"a": 5.231, "c": 14.037}, "sites": [["Mg", "3a", 0, 0, 0], ["Sb", "3b", 0, 0, 0.5], ["F", "18f", 0.0051, 0.3812, 0.749]], "relaxed_in": "r²SCAN", "starting_structure": "a calculated one from the Materials Project"}, "ground_state": {"method": "r²SCAN", "program": "dft", "energy_above_hull_meV_per_atom": 132, "magnetic_order": "antiferromagnetic"}, "notes_on_the_results": {"notes": ["By Löwdin's projections, Sb's p orbital along the axis of Vzz holds 0.46 electrons, and the two across it 0.45 each on average. These counts move charge from anions to cations, so they compare only between sites with like neighbours, and to about 0.03 electron. In our tests an imbalance of under 0.2 electron followed the gradient poorly.", "The remaining notes are on the crystal's structure and ground state.", "In r²SCAN, a gap as narrow as this crystal's is often half the real one, or less.", "By the formula's charges, its Sb has a partly filled s shell, so in the real crystal those ions may split into two valences, and have no moments. In our tests the lowest forms of BaBiO₃, SrBiO₃ and BiO₂ had two Bi sites and no moments."]}, "run_times": {"this_property": ["r²SCAN single point with electric field gradients (16 atoms, 400 k-points, spin-polarised): 71 s on 16 vCPUs (AMD EPYC).", "r²SCAN single point (16 atoms, 400 k-points, spin-polarised): 87 s on 16 vCPUs (AMD EPYC).", "Together these used 42 vCPU-minutes."]}}